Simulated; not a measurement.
{"formula": "YFeGa4", "space_group": "P2_1/m", "property": "relaxed structure and formation energy", "method": {"name": "r²SCAN", "program": "dft", "known_error": "On magnetic metals in our tests, it missed measured formation enthalpies by 0.08 eV per atom and volumes by 2% on average. Its competing phases and elements may have used any of our builds. Put on one zero, their energies agreed within 0.13 meV per atom in nine of ten, but about one magnetic run in fifty ended in another state."}, "notes": ["A learned potential took the relaxation's first steps, and DFT finished it. No distortion of lower symmetry was looked for, except any that an order of spins or orbitals brings, so the crystal may be unstable against one.", "The hull is built from a list of measured and predicted phases of these elements, in the same method. Most of those were relaxed by a learned potential and then loosely by DFT, which in a few left the potential's cell as it was.", "In our tests the cohesive energies of 22 transition metals missed by 0.4 eV per atom on average, and a compound carries its elements' errors in proportion.", "The states at the Fermi level are averaged over about 0.1 eV.", "A label such as Ga1 counts that element's sites, in the structure's order.", "The formation energy is relative to hcp Y (ferromagnetic in r²SCAN, unlike the real metal; the moments lower that metal by about 40 meV per Y atom), ferromagnetic bcc Fe and α-Ga.", "r²SCAN puts the magnetic metals Cr, Fe and Co too low in energy beside many of their compounds, so one that has been made can seem unstable, most of all where that element is among its competing phases. In our tests, the formation energies of CoSb, Co₂P, Zr₂Co, HfCo₂, FeGe, FeSi and Cr₃Si lay about 0.1 to 0.2 eV per atom above measured ones, but those of Pt's alloys with Cr or Fe (CrPt₃, FePt, FePt₃ and Fe₃Pt) lay about as far below.", "r²SCAN can give a metal moments that are too large, or that the real one lacks, and can choose the wrong order."], "structure": {"cell": {"a": 4.173, "b": 6.355, "c": 8.025, "beta": 103.64}, "sites": [["Y", "2e", 0.4, 0.25, 0.7656], ["Fe", "2e", 0.6782, 0.25, 0.4469], ["Ga", "2a", 0, 0, 0], ["Ga", "2e", 0.5677, 0.25, 0.1451], ["Ga", "4f", 0.1531, 0.0503, 0.3664]], "relaxed_in": "r²SCAN", "before_relaxation": {"source": "a guess, made by putting other elements into another crystal's structure, and relaxing or resizing it with learned potentials", "space_group": "Cmcm", "cell": {"a": 4.089, "b": 15.453, "c": 6.45}, "sites": [["Y", "4c", 0, 0.3807, 0.25], ["Fe", "4c", 0, 0.7251, 0.25], ["Ga", "4a", 0, 0, 0], ["Ga", "4c", 0, 0.5719, 0.25], ["Ga", "8f", 0, 0.1827, 0.0518]]}}, "values": {"formation_energy_eV_per_atom": -0.368, "energy_above_hull_meV_per_atom": 73, "cohesive_energy_eV_per_atom": 3.73, "band_gap_eV": 0.0, "states_at_fermi_level_per_eV_per_atom": 0.31, "unenhanced_sommerfeld_coefficient_mJ_per_K2_per_mol_of_atoms": 0.74, "density_g_per_cm3": 6.8, "volume_Å3_per_atom": 17.23, "magnetic_order": "antiferromagnetic", "kind_of_order_is_decided_in_this_method": true, "net_moment_μB_per_formula_unit": 0.0, "dimensions_of_bonding": 3, "is_polar": false, "nearest_neighbours_Å": {"Fe–Ga": 2.36, "Ga–Ga": 2.54, "Y–Ga": 2.96}, "neighbours": {"Y": "13 Ga at 2.96 to 3.37 Å and 1 Fe at 3.05 Å", "Fe": "7 Ga at 2.36 to 2.56 Å and 1 Y at 3.05 Å", "Ga1": "8 Ga at 2.85 to 3.18 Å and 4 Y (2 at 3.18 and 2 at 3.21 Å) [cuboctahedron]", "Ga2": "1 Fe at 2.36 Å, 8 Ga at 2.85 to 3.03 Å and 3 Y (1 at 2.96 and 2 at 3.25 Å) [distorted cuboctahedron]", "Ga3": "3 Fe (1 at 2.43, 1 at 2.48 and 1 at 2.56 Å), 6 Ga at 2.54 to 3.23 Å and 3 Y (1 at 2.99, 1 at 3.03 and 1 at 3.37 Å)"}, "shortest_distances_of_other_pairs_Å": {"Fe–Fe": 3.69}, "lowest_mixture_of_other_formulas": [{"formula": "YGa2", "space_group": "P6/mmm", "share_of_atoms": 0.45, "formation_energy_eV_per_atom": -0.773, "structure_is_from": "the Materials Project"}, {"formula": "FeGa3", "space_group": "P4_2/mnm", "share_of_atoms": 0.333, "formation_energy_eV_per_atom": -0.103, "structure_is_from": "the Materials Project"}, {"formula": "YFe5Ga7", "space_group": "Imm2", "share_of_atoms": 0.217, "formation_energy_eV_per_atom": -0.271, "structure_is_from": "Alexandria"}], "energy_above_that_mixture_meV_per_atom": 73}, "notes_on_the_results": {"notes": ["The crystal's relaxation began in space group Cmcm with 12 atoms in the primitive cell, and didn't keep that symmetry.", "Another structure of this formula, one from Alexandria in space group Pmma, lies 5 meV per atom below the crystal, which counts as a tie, and its volume is about 2% smaller."]}, "run_times": {"relaxation_and_ground_state": ["The learned potential PET-OMat, first guess at the structure, which DFT may not use (12 atoms): 6 s on 4 vCPUs (Intel Xeon).", "r²SCAN single point, 8 runs (12 atoms): from 13 s (162 k-points, light settings) to 54 s (160 k-points, spin-polarised, light settings) on 4 vCPUs (Intel Xeon), summing to 4.3 min.", "r²SCAN single point, 15 runs (spin-polarised): from 10 s (12 atoms, 192 k-points, light settings) to 38 s (24 atoms, 81 k-points, light settings) on 16 vCPUs, summing to 6.3 min.", "r²SCAN relaxation, 8 runs (spin-polarised): from 28 s (12 atoms, 200 k-points, 10 steps) to 1.9 min (24 atoms, 135 k-points, 12 steps) on 16 vCPUs, summing to 7.3 min.", "r²SCAN single point with band energies (24 atoms, 216 k-points, bands at 148 k-points, spin-polarised): 2.0 min on 16 vCPUs (AMD EPYC).", "Together these used 4.5 vCPU-hours."]}}